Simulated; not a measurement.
{"formula": "V3WRh6", "space_group": "P2_1/m", "property": "magnetic ground state among collinear orders", "method": {"name": "r²SCAN", "program": "dft", "known_error": "On metals of V to Ni other than oxides and halides in our tests, it told rightly whether a magnet has a net moment or is an antiferromagnet in 82 of 96, made strong magnets' net moments 14% too large on average, and gave moments to 13 of 22 that have no magnetic order. Its competing phases and elements may have used any of our builds. Put on one zero, their energies agreed within 0.13 meV per atom in nine of ten, but about one magnetic run in fifty ended in another state."}, "notes": ["The moments are spins alone, and a site's is that within a sphere whose radius is about 0.4 of its atom's shortest bond.", "A label such as V1 counts that element's sites, in the structure's order.", "The values with spin–orbit coupling rest on a further run, with no atom moved and the spins started along c. All the others leave it out.", "Plain r²SCAN's moments in the antiferromagnetic metals that we tested were about right where the measured ones are large, but 1 to 2 μB too high where those are about 2 μB or less. Plain r²SCAN also gives moments, small or large, to many metals that have no magnetic order."], "caution": "Some of these results are doubtful; see the notes after them.", "structure": {"cell": {"a": 7.186, "b": 4.321, "c": 9.393, "beta": 109.28}, "sites": [["V", "2e", 0.0886, 0.25, 0.2292], ["V", "2e", 0.304, 0.25, 0.03], ["V", "2e", 0.6946, 0.25, 0.6304], ["W", "2e", 0.8963, 0.25, 0.4305], ["Rh", "2e", 0.0936, 0.25, 0.7345], ["Rh", "2e", 0.2996, 0.25, 0.5298], ["Rh", "2e", 0.4879, 0.25, 0.3253], ["Rh", "2e", 0.4966, 0.25, 0.8332], ["Rh", "2e", 0.6974, 0.25, 0.1289], ["Rh", "2e", 0.8911, 0.25, 0.9294]], "relaxed_in": "r²SCAN", "starting_structure": "a calculated one from the Alexandria database"}, "values": {"magnetic_order": "antiferromagnetic", "kind_of_order_is_decided_in_this_method": true, "net_moment_μB_per_formula_unit": 0.0, "site_moments_μB": {"V1": [1.05, -1.05], "V2": [0.08, -0.08], "V3": [1.04, -1.04], "W": [0.03, -0.03], "Rh1": [0.05, -0.05], "Rh2": [0.06, -0.06], "Rh3": [0.07, -0.07], "Rh4": [0.08, -0.08], "Rh6": [0.05, -0.05]}, "with_spin_orbit": {"sizes_of_spin_moments_μB": {"V": {"from": 0.06, "to": 1.05}}}, "without_it_on_the_same_k_points": {"sizes_of_spin_moments_μB": {"V": {"from": 0.06, "to": 1.05}}}, "list_of_orders": [{"order": "spins opposed in none of the V1–V3 pairs at 2.72 Å, none of the V1–V2 pairs at 3.75 Å, all of the V3–V3 pairs at 3.76 Å, none of the V1–V1 pairs at 4.59 Å and all of the V1–V3 pairs at 5.46 Å", "energy_meV_per_magnetic_atom": -13.0}, {"order": "the ground state's order (spins opposed in none of the V1–V3 pairs at 2.72 Å, none of the V3–V3 pairs at 3.76 Å, none of the V1–V1 pairs at 4.59 Å and all of the V1–V3 pairs at 5.46 Å)", "energy_meV_per_magnetic_atom": -12.2}, {"order": "spins opposed in none of the V1–V3 pairs at 2.72 Å, all of the V1–V2 pairs at 3.75 Å, none of the V3–V3 pairs at 3.76 Å, all of the V1–V1 pairs at 4.59 Å and all of the V1–V3 pairs at 5.46 Å", "energy_meV_per_magnetic_atom": -10.8}, {"order": "parallel spins (0.6 to 1.1 μB on V)", "energy_meV_per_magnetic_atom": 0}, {"order": "spins opposed in all of the V1–V3 pairs at 2.72 Å, none of the V3–V3 pairs at 3.76 Å, all of the V1–V1 pairs at 4.59 Å and all of the V1–V3 pairs at 5.46 Å (0.7 μB on only 2/3 of the V)", "energy_meV_per_magnetic_atom": 70}]}, "ground_state": {"method": "r²SCAN", "program": "dft", "energy_above_hull_meV_per_atom": 42}, "notes_on_the_results": {"notes": ["By their coarse meshes of k-points, the list's energies can be several meV off.", "Spins are parallel out to 4.73 Å, and opposed in half of the V1–V3 pairs at 5.40 Å and in all of the V1–V1 pairs at 6.04 Å.", "This is the lowest state found from 46 collinear starts. The list's distances and energies, per magnetic atom, are from rougher runs with fewer k-points, on the structure relaxed from parallel spins. With the two compared states relaxed and with the full k-points, this state lies 16.3 meV per magnetic atom below parallel spins. The order that is lowest in the list has no final run to set against this one, so the pattern of the opposed spins is in doubt. The list leaves out further states, from −7.2 up. The atoms that count as magnetic here are 2/3 of the V."]}}